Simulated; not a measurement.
{"formula": "FeCo3", "space_group": "Immm", "property": "plasma frequency and Fermi velocity", "method": {"name": "r²SCAN", "program": "The DFT code and BoltzTraP2 26.3.1", "known_error": "In our tests on 28 metals, its plasma frequencies missed the measured ones by 13% in the median and were mostly too high, most of all in the magnets Fe and FeSn, at 1.7 and 2.6 times the measured."}, "notes": ["BoltzTraP2 interpolated the bands from 16196 irreducible k-points. The sums over the Fermi surface are at 300 K, without spin–orbit coupling. The plasma frequency is Drude's, unscreened. All electrons are taken to have one mean free path λ, which isn't calculated. Correlations that make electrons heavier are left out.", "These are the figures of the magnetic order that is given, and can change much with that order.", "The remaining notes are on the crystal's structure and ground state.", "r²SCAN puts the magnetic metals Cr, Fe and Co too low in energy beside many of their compounds, so one that has been made can seem unstable, most of all where that element is among its competing phases.", "r²SCAN can give a metal moments that are too large, or that the real one lacks, and can choose the wrong order."], "values": {"plasma_frequency_eV": 7.43, "rms_fermi_velocity_1e5_m_per_s": 5.81, "resistivity_times_mean_free_path_1e-16_ohm_m2": 6.65, "lowest_plasma_frequency_eV": 7.03, "highest_plasma_frequency_eV": 7.65, "resistivity_times_mean_free_path_along_best_axis_1e-16_ohm_m2": 5.88, "resistivity_times_mean_free_path_along_worst_axis_1e-16_ohm_m2": 8.68, "spin_polarisation_of_current_percent": 59}, "structure": {"cell": {"a": 2.818, "b": 3.986, "c": 15.923}, "sites": [["Fe", "4i", 0, 0, 0.1258], ["Co", "2b", 0, 0.5, 0.5], ["Co", "2d", 0.5, 0, 0.5], ["Co", "4i", 0, 0, 0.376], ["Co", "4j", 0.5, 0, 0.2492]], "relaxed_in": "r²SCAN", "starting_structure": "a calculated one from the Alexandria database"}, "ground_state": {"method": "r²SCAN", "program": "dft", "energy_above_hull_meV_per_atom": 9, "magnetic_order": "ferromagnetic"}, "notes_on_the_results": {"notes": ["The plasma frequency is 7.65 eV along b, 7.59 along a and 7.03 along c, with a root mean square of 7.43.", "The resistivity times λ is 5.88 × 10⁻¹⁶ Ω m² along b, 6.02 along a and 8.68 along c, with a harmonic mean of 6.65.", "The mean plasma frequency is 6.62 eV for the majority spin and 3.37 eV for the minority spin, which add in squares. In these sums the two spins have 0.13 and 0.57 states per eV and atom, with root-mean-square velocities of 12.0 and 2.92 × 10⁵ m/s. With one relaxation time, the current's spin polarisation is 59%, in favour of the majority spin."]}, "run_times": {"this_property": ["r²SCAN single point with band energies, 72 runs (8 atoms, 1,200 k-points, spin-polarised): from 13 s (bands at 437 k-points) to 37 s (bands at 438 k-points) on 16 vCPUs (AMD EPYC), summing to 27 min.", "BoltzTraP2, band interpolation and Boltzmann transport, 4 runs (8 atoms, 19 bands): from 34 s (142 irreducible k-points) to 67 s (2,856 irreducible k-points) on 4 vCPUs (AMD EPYC), summing to 3.3 min.", "BoltzTraP2, band interpolation and Boltzmann transport, 2 runs (8 atoms, 19 bands): 3.5 min (7,606 irreducible k-points) and 20 min (16,196 irreducible k-points) on 32 vCPUs.", "Together these used 20 vCPU-hours."]}}